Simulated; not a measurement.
{"formula": "CuNiMnSe3", "space_group": "P2_1/m", "property": "magnetic ground state among collinear orders", "method": {"name": "r²SCAN+rVV10", "program": "dft", "known_error": "On metals of V to Ni other than oxides and halides in our tests, it told rightly whether a magnet has a net moment or is an antiferromagnet in 82 of 96, made strong magnets' net moments 14% too large on average, and gave moments to 13 of 22 that have no magnetic order. Its competing phases and elements may have used any of our builds. Put on one zero, their energies agreed within 0.13 meV per atom in nine of ten, but about one magnetic run in fifty ended in another state."}, "notes": ["The moments are spins alone, and a site's is that within a sphere whose radius is about 0.4 of its atom's shortest bond.", "A label such as Se1 counts that element's sites, in the structure's order.", "The polarisation is averaged over about 0.1 eV.", "Moments that are too large can reverse the polarisation's sign, as they do in iron.", "In our tests, without rVV10, r²SCAN made most magnetic metals' net moments too large, a few by over half. A weak moment can be several times too large, and even a large one may not be real.", "Without a U, r²SCAN+rVV10 can turn an insulating sulfide or selenide with moments into a metal, as r²SCAN did GaV₄S₈ in our tests, though most such metals had no gap in HSE06 either."], "caution": "Some of these results are doubtful; see the notes after them.", "structure": {"cell": {"a": 6.804, "b": 3.586, "c": 9.629, "beta": 102.07}, "sites": [["Cu", "2e", 0.0945, 0.25, 0.0827], ["Ni", "2e", 0.5561, 0.25, 0.424], ["Mn", "2e", 0.7216, 0.25, 0.7041], ["Se", "2e", 0.0771, 0.25, 0.8272], ["Se", "2e", 0.2267, 0.25, 0.4897], ["Se", "2e", 0.4533, 0.25, 0.1787]], "relaxed_in": "r²SCAN+rVV10", "starting_structure": "a calculated one from the Open Quantum Materials Database"}, "values": {"magnetic_order": "ferrimagnetic", "kind_of_order_is_decided_in_this_method": true, "net_moment_μB_per_formula_unit": 2.44, "magnetisation_T": 0.25, "site_moments_μB": {"Cu": -0.08, "Ni": -0.78, "Mn": 3.65, "Se1": -0.08, "Se2": -0.15, "Se3": -0.14}, "spin_polarisation_at_fermi_level_percent": 52, "list_of_orders": [{"order": "parallel spins on Mn with Ni opposed", "energy_meV_per_magnetic_atom": 0}, {"order": "spins opposed in none of the Mn–Mn pairs at 3.59 Å, none at 4.77 Å, all at 6.27 Å and none at 6.41 Å", "energy_meV_per_magnetic_atom": 8.5}, {"order": "spins opposed in none of the Mn–Mn pairs at 3.59 Å, none at 4.77 Å, none at 6.27 Å and all at 6.41 Å", "energy_meV_per_magnetic_atom": 10.0}, {"order": "spins opposed in none of the Mn–Mn pairs at 3.59 Å, none at 4.77 Å, all at 6.27 Å and all at 6.41 Å", "energy_meV_per_magnetic_atom": 13.7}, {"order": "spins opposed in all of the Mn–Mn pairs at 3.59 Å, half at 4.77 Å, half at 6.27 Å and half at 6.41 Å (0.1 μB on Ni)", "energy_meV_per_magnetic_atom": 91}]}, "ground_state": {"method": "r²SCAN+rVV10", "program": "dft", "energy_above_hull_meV_per_atom": 101}, "notes_on_the_results": {"notes": ["By their coarse meshes of k-points, the list's energies can be several meV off.", "Spins are parallel out to 2.53 Å, and opposed in all of the Mn–Ni pairs at 2.70 Å and in none of the Mn–Mn pairs at 3.59 Å.", "This is the lowest state found from 23 collinear starts. The list's distances and energies, per Ni or Mn atom, are from rougher runs with fewer k-points, on the structure relaxed from parallel spins. With the two compared states relaxed and with the full k-points, the best other state whose large spins aren't parallel lies 7.9 meV per Ni or Mn atom higher. The list leaves out further states, from +88 up."]}}